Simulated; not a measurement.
{"formula": "Ni8Ge2Si", "space_group": "Immm", "property": "band gap", "method": {"name": "HSE06, without phonons or spin–orbit coupling", "program": "dft", "known_error": "In our tests HSE06 closed several narrow gaps, of up to 0.3 eV, and an optical one of 0.75 eV. A zero can also be false where the real crystal has a lower symmetry."}, "values": {"band_gap_eV": 0.0}, "structure": {"cell": {"a": 3.633, "b": 6.412, "c": 10.706}, "sites": [["Ni", "4g", 0, 0.2838, 0], ["Ni", "4i", 0, 0, 0.1505], ["Ni", "8l", 0, 0.2376, 0.3386], ["Ge", "4j", 0.5, 0, 0.3223], ["Si", "2b", 0, 0.5, 0.5]], "relaxed_in": "r²SCAN", "starting_structure": "a calculated one from the Alexandria database"}, "ground_state": {"method": "r²SCAN", "program": "dft", "energy_above_hull_meV_per_atom": 48, "band_gap_eV": 0.0, "magnetic_order": "none"}, "run_times": {"this_property": ["HSE06 single point with band energies (11 atoms, 135 k-points, bands at 13 k-points): 21 s on 16 vCPUs (Intel Xeon)."]}}